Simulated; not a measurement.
{"formula": "CoNi2", "space_group": "Immm", "property": "electric field gradients and quadrupole couplings", "method": {"name": "r²SCAN", "program": "our DFT code", "known_error": "In our tests on 74 crystals, none a known magnet or with a U, 83 quadrupole couplings lay typically 10% from the measured ones, but small ones can be far off, and in four salts with nearly degenerate d orbitals Fe's Mössbauer splittings were mostly 1.6 to 3 times too large."}, "notes": ["The gradients are for atoms at rest. Vzz is the tensor's principal value of largest size. A coupling is the size of eQVzz/h, for the isotope's tabulated quadrupole moment Q (Stone, IAEA, INDC(NDS)-0833, 2021).", "The gradient at Ni is less sure than the known error says. In our repeats of gradients over 0.3 × 10²¹ V/m² that passed our other checks, our DFT code's and VASP's sizes differed by over a quarter at 17 of 48 sites of Ni and 12 of 44 of Ir, against 4% of all others.", "The gradients are those of the magnetic state, whose order, uneven filling of the orbitals or slight distortion can give a site a gradient or an asymmetry that the structure's symmetry forbids. Where it makes a site's atoms differ, the largest is given. An NQR line leaves out the hyperfine field of that order, which would split it.", "The remaining notes are on the crystal's structure and ground state.", "r²SCAN puts the magnetic metals Cr, Fe and Co too low in energy beside many of their compounds, so one that has been made can seem unstable, most of all where that element is among its competing phases.", "r²SCAN can give a metal moments that are too large, or that the real one lacks, and can choose the wrong order."], "caution": "Some of these results are doubtful; see the notes after them.", "structure": {"cell": {"a": 2.444, "b": 3.525, "c": 7.354}, "sites": [["Co", "2a", 0, 0, 0], ["Ni", "4i", 0, 0, 0.334]], "relaxed_in": "r²SCAN", "starting_structure": "a calculated one from the Alexandria database"}, "values": {"sites": {"Co": {"Vzz_1e21_V_per_m2": -2.72, "asymmetry": 0.14, "Vzz_axis": "along b", "isotope": "59Co", "quadrupole_coupling_size_MHz": 27.6, "highest_NQR_line_MHz": 5.9}, "Ni": {"Vzz_1e21_V_per_m2": 0.17, "asymmetry": 0.26, "isotope": "61Ni", "quadrupole_coupling_size_MHz": 0.658, "highest_NQR_line_MHz": 0.333}}}, "ground_state": {"method": "r²SCAN", "program": "our DFT code", "energy_above_hull_meV_per_atom": 6, "magnetic_order": "ferromagnetic"}, "notes_on_the_results": {"notes": ["By Löwdin's projections, Co's d orbitals hold 7.72 electrons, and dxy + dx²−y² − (dxz + dyz)/2 − dz² is −0.09, with z along the axis of Vzz. These counts move charge from anions to cations, so they compare only between sites with like neighbours, and to about 0.03 electron. A positive imbalance makes Vzz more positive, but uneven p orbitals, which aren't counted, often outweigh it.", "At Ni, a coarser mesh of k-points may change the gradient by up to a quarter, or by 0.04 × 10²¹ V/m² where it is small."]}, "run_times": {"this_property": ["Our DFT code, r²SCAN single point with electric field gradients, 2 runs (3 atoms, spin-polarised): 55 s (11,979 k-points) and 1.9 min (31,944 k-points) on 16 vCPUs (AMD EPYC).", "Our DFT code, r²SCAN single point (3 atoms, 6,561 k-points, spin-polarised): 2.6 min on 4 vCPUs (AMD EPYC).", "Together these used 56 vCPU-minutes."]}}